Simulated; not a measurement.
{"formula": "Cu2BeGeTe4", "space_group": "I-4", "property": "Seebeck coefficient against doping and temperature", "of": {"carriers": "electrons"}, "method": {"name": "Boltzmann equation at a constant relaxation time, on r²SCAN's bands with spin–orbit coupling and without rVV10", "program": "The DFT code and BoltzTraP2 26.3.1", "known_error": "In our tests on six undoped semimetals at 300 K, it had the wrong sign in four, and missed the measured coefficients by 9 to 177 μV/K. In later tests with the DFT code on ScAs and WSi₂, whose bands overlap by over 1 eV, it had the right signs, and missed their small coefficients by up to 7 μV/K. In our tests on 18 doped crystals with gaps under 1 eV in r²SCAN, it missed 76 measured coefficients by 24 μV/K in the median, and nine in ten by under 100."}, "notes": ["BoltzTraP2 interpolated the bands from 287 k-points that symmetry leaves distinct, and misses further points near the edges by about 2 meV.", "The undoped values hang on the gap, and the coefficient above all on the assumption that electrons and holes have the same relaxation time.", "Each mass is that of one parabolic band with as many electrons and the same conductivity or Seebeck coefficient. Those are of the electrons alone, and count the undoped crystal's own among them.", "The values without an axis are for grains of all orientations side by side.", "While one sign of carrier conducts, the coefficient depends on how the relaxation time changes with energy, and not on its length. The second set of values has scattering in proportion to the density of states, which in doped crystals missed measurements by more, nearly always falling short, and sometimes had the wrong sign.", "Doping only moves the Fermi level in the static crystal's bands, which is crude at 10²¹ per cm³. Phonon drag and polarons are left out, and whether the crystal can be so doped or so heated isn't calculated.", "The remaining notes are on the crystal's structure and ground state.", "r²SCAN+rVV10 puts Cu's and Ag's filled d levels too high, so such a compound's gap is typically 0.6 to 1.1 eV too narrow, and can close.", "With spin–orbit coupling a gap in r²SCAN+rVV10 is usually too narrow, so it needn't be nearer the real one than the gap without."], "caution": "Some of these results are doubtful; see the notes after them.", "values": {"net_doping_per_cm3": [1e+18, 1e+19, 1e+20, 1e+21], "seebeck_coefficient_microvolt_per_K": {"300 K": [-70, -151, -68, -32], "600 K": [-34, -81, -128, -61], "900 K": [-13, -33, -134, -84]}, "seebeck_coefficient_with_scattering_by_density_of_states_microvolt_per_K": {"300 K": [-104, -109, -3, 31], "600 K": [-58, -71, -36, 31], "900 K": [-30, -36, -46, 23]}, "seebeck_coefficient_by_axis_microvolt_per_K": {"a": {"300 K": [-73, -153, -69, -36], "600 K": [-40, -87, -130, -67], "900 K": [-22, -43, -141, -92]}, "c": {"300 K": [-63, -148, -67, -22], "600 K": [-21, -70, -121, -44], "900 K": [7, -13, -118, -65]}}, "conductivity_over_relaxation_time_1e18_per_ohm_m_s": {"300 K": [0.62, 1.3, 8.8, 41], "600 K": [2.4, 2.6, 7.9, 38], "900 K": [5.0, 5.1, 7.7, 34]}, "conductivity_over_relaxation_time_by_axis_1e18_per_ohm_m_s": {"a": {"300 K": [0.62, 1.3, 9.0, 44], "600 K": [2.4, 2.6, 8.1, 41], "900 K": [5.1, 5.2, 8.0, 38]}, "c": {"300 K": [0.63, 1.3, 8.4, 34], "600 K": [2.4, 2.6, 7.5, 31], "900 K": [5.0, 5.0, 7.2, 28]}}, "undoped_seebeck_coefficient_microvolt_per_K": {"300 K": -38, "600 K": -28, "900 K": -11}, "undoped_seebeck_coefficient_with_scattering_by_density_of_states_microvolt_per_K": {"300 K": -89, "600 K": -56, "900 K": -30}, "undoped_seebeck_coefficient_by_axis_microvolt_per_K": {"a": {"300 K": -41, "600 K": -34, "900 K": -20}, "c": {"300 K": -32, "600 K": -15, "900 K": 9}}, "undoped_conductivity_over_relaxation_time_1e18_per_ohm_m_s": {"300 K": 0.61, "600 K": 2.4, "900 K": 5.0}, "undoped_conductivity_over_relaxation_time_by_axis_1e18_per_ohm_m_s": {"a": {"300 K": 0.6, "600 K": 2.4, "900 K": 5.1}, "c": {"300 K": 0.62, "600 K": 2.4, "900 K": 5.0}}, "undoped_carriers_of_each_sign_per_cm3": {"300 K": 3.2e+18, "600 K": 1.5e+19, "900 K": 3.9e+19}, "fermi_level_above_the_conduction_band_bottom_eV": {"300 K": [-0.01, 0.03, 0.17, 0.42], "600 K": [0.0, 0.01, 0.14, 0.39], "900 K": [0.0, 0.01, 0.09, 0.36]}, "conductivity_mass_in_electron_masses": {"300 K": [0.24, 0.25, 0.32, 0.69], "600 K": [0.3, 0.3, 0.36, 0.74], "900 K": [0.4, 0.41, 0.45, 0.82]}, "seebeck_mass_in_electron_masses": {"300 K": [0.38, 0.38, 0.51, 1.1], "600 K": [0.46, 0.47, 0.56, 1.0], "900 K": [0.6, 0.6, 0.66, 0.99]}, "highest_power_factor_over_relaxation_time_1e10_W_per_m_K2_s": {"300 K": 4.2, "600 K": 15, "900 K": 26}, "doping_at_that_power_factor_per_cm3": {"300 K": 2e+20, "600 K": 4e+20, "900 K": 5e+20}, "seebeck_coefficient_at_that_power_factor_microvolt_per_K": {"300 K": -58, "600 K": -86, "900 K": -108}, "with_a_coefficient_of_at_least_100_microvolt_per_K": {"highest_power_factor_over_relaxation_time_1e10_W_per_m_K2_s": {"300 K": 3.9, "600 K": 15}, "doping_at_that_power_factor_per_cm3": {"300 K": 4e+19, "600 K": 2e+20}, "seebeck_coefficient_at_that_power_factor_microvolt_per_K": {"300 K": -101, "600 K": -100}}, "gap_of_these_bands_eV": 0.04}, "structure": {"cell": {"a": 5.898, "c": 11.605}, "sites": [["Cu", "2a", 0, 0, 0], ["Cu", "2c", 0, 0.5, 0.25], ["Be", "2b", 0, 0, 0.5], ["Ge", "2d", 0, 0.5, 0.75], ["Te", "8g", 0.2371, 0.2484, 0.3821]], "relaxed_in": "r²SCAN+rVV10", "starting_structure": "a calculated one, made by putting other elements into a structure from the Materials Project or the Crystallography Open Database and relaxing it with the learned potential PET-OMat"}, "ground_state": {"method": "r²SCAN+rVV10", "program": "dft", "energy_above_hull_meV_per_atom": 10, "magnetic_order": "none"}, "notes_on_the_results": {"notes": ["The undoped crystal's own electrons and holes change the coefficient by 10 μV/K or more up to 10¹⁹ per cm³ at 300 K, up to 10¹⁹ at 600 K and up to 10²⁰ at 900 K, and the second set's often at heavier doping and lower temperature too. Those values hang on the gap, and on giving electrons and holes the same relaxation time. r²SCAN usually makes a gap too narrow. HSE06 gives these bands a gap of 0.52 eV.", "The bands have a gap of 0.04 eV, against a gap of 0.19 eV without spin–orbit coupling. A narrow gap or an overlap can change much with the method, and these results with it.", "Within 0.3 eV of their bottom, the conduction bands have minima at the zone-boundary point k = (0.5, 0.5, 0) (2 valleys), at the zone-boundary point k = (0, 0, 1) (one valley, 0.16 eV higher) and at Γ (one valley, 0.29 eV higher). Here k is in the reciprocal axes of the conventional cell. Valleys with a barrier of under 15 meV between them count as one.", "The highest power factor is sought among the dopings of 10¹⁷ to 10²¹ per cm³ that give the coefficient the carriers' own sign, and leave the Fermi level within 0.5 eV of the gap. At 300 and 600 K its coefficient is under 100 μV/K in size, so the carriers' own conduction of heat would leave a poor thermoelectric."]}, "run_times": {"this_property": ["r²SCAN single point, 2 runs (8 atoms): 9 s (200 k-points) and 14 s (4×4×4 k-mesh) on 4 vCPUs.", "r²SCAN single point with band energies (8 atoms, 128 k-points, bands at 97 k-points): 4 s on one H100 GPU.", "r²SCAN single point with band energies (8 atoms, 128 k-points, bands at 8 k-points): 7 s on 4 vCPUs (AMD EPYC 9R45).", "r²SCAN+SOC single point with band energies, 4 runs (8 atoms, 5×5×5 k-mesh): from 22 s (bands at 34 k-points) to 53 s (bands at 131 k-points) on 16 vCPUs (AMD EPYC), summing to 2.5 min.", "BoltzTraP2, band interpolation and Boltzmann transport (8 atoms, 8 bands, 287 irreducible k-points): 17 s on 4 vCPUs (AMD EPYC).", "BoltzTraP2, band interpolation and search for valleys (8 atoms, 8 bands, 287 irreducible k-points): 15 s on 4 vCPUs (AMD EPYC).", "Together these used 44 vCPU-minutes and 4 s of an H100."]}}